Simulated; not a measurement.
{"formula": "YCoRuB2", "space_group": "I-4m2", "property": "electric field gradients and quadrupole couplings", "method": {"name": "r²SCAN", "program": "dft", "known_error": "In our tests on 74 crystals, 83 quadrupole couplings of various elements lay typically 10% from the measured ones, and within 25% four times in five, though small ones can be far off."}, "notes": ["The gradients are for atoms at rest. Vzz is the tensor's principal value of largest size. A coupling is the size of eQVzz/h, for the isotope's tabulated quadrupole moment Q (Stone, IAEA, INDC(NDS)-0833, 2021).", "The remaining notes are on the crystal's structure and ground state.", "r²SCAN puts the magnetic metals Cr, Fe and Co too low in energy beside many of their compounds, so one that has been made can seem unstable, most of all where that element is among its competing phases."], "caution": "Some of these results are doubtful; see the notes after them.", "values": {"sites": {"Y": {"Vzz_1e21_V_per_m2": -11.5, "asymmetry": 0.0}, "Co": {"Vzz_1e21_V_per_m2": 3.92, "asymmetry": 0.0, "isotope": "59Co", "quadrupole_coupling_size_MHz": 39.8, "highest_NQR_line_MHz": 8.53}, "Ru": {"Vzz_1e21_V_per_m2": 13.3, "asymmetry": 0.0, "isotope": "101Ru", "quadrupole_coupling_size_MHz": 147, "highest_NQR_line_MHz": 44.2}, "B": {"Vzz_1e21_V_per_m2": 1.3, "asymmetry": 0.37, "Vzz_axis": "along c", "isotope": "11B", "quadrupole_coupling_size_MHz": 1.27, "highest_NQR_line_MHz": 0.65}}}, "structure": {"cell": {"a": 3.737, "c": 9.411}, "sites": [["Y", "2a", 0, 0, 0], ["Co", "2c", 0, 0.5, 0.25], ["Ru", "2d", 0, 0.5, 0.75], ["B", "4e", 0, 0, 0.3395]], "relaxed_in": "r²SCAN", "starting_structure": "a calculated one from the Alexandria database"}, "ground_state": {"method": "r²SCAN", "program": "dft", "energy_above_hull_meV_per_atom": 36, "magnetic_order": "none"}, "notes_on_the_results": {"notes": ["By Löwdin's projections, B's p orbital along the axis of Vzz holds 0.78 electrons, and the two across it 0.91 each on average. These counts move charge from anions to cations, so they compare only between sites with like neighbours, and to about 0.03 electron. In our tests an imbalance of under 0.2 electron followed the gradient poorly.", "At Y, Co and Ru, a coarser mesh of k-points may change the gradient by up to a quarter, or by 0.04 × 10²¹ V/m² where it is small."]}, "run_times": {"this_property": ["r²SCAN single point with electric field gradients, 2 runs (5 atoms): 19 s (3,087 k-points) and 34 s (6,561 k-points) on 4 vCPUs (AMD EPYC).", "r²SCAN single point (5 atoms, 1,600 k-points): 17 s on 4 vCPUs (AMD EPYC).", "Together these used 4.7 vCPU-minutes."]}}